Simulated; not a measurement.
{"formula": "C16H14CdO7", "space_group": "P-1", "property": "spin–orbit splittings at the band edges", "method": {"name": "r²SCAN with spin–orbit coupling", "program": "dft", "known_error": "In our tests on 11 semiconductors with no atom heavier than tellurium, r²SCAN's split-off energies were typically 5% under the measured ones (in Carrier and Wei, arXiv:cond-mat/0403409), while its gaps are usually too narrow, and its spin splittings have had only one test against measurement (Sakano et al., arXiv:1205.3005)."}, "notes": ["The bands, and so the gap, were made self-consistent with spin–orbit coupling, with no atom moved.", "The crystal has an inversion, which with time reversal keeps every level twofold, so no band's spins are split.", "Coordinates of k are in the reciprocal axes of the conventional cell.", "The remaining notes are on the crystal's structure and ground state.", "The gap in r²SCAN+rVV10 is typically 20 to 30% too narrow, by our tests."], "caution": "The crystal's structure or ground state is in some doubt; see the notes after the results.", "structure": {"cell": {"a": 5.899, "b": 7.785, "c": 15.044, "alpha": 80.28, "beta": 91.68, "gamma": 85.95}, "sites": [["Cd", "2i", 0.2184, 0.0839, 0.0415], ["H", "2i", -0.0205, 0.568, 0.8399], ["H", "2i", -0.0079, 0.6099, 0.6566], ["H", "2i", 0.0176, 0.938, 0.2396], ["H", "2i", 0.1517, 0.5347, 0.2433], ["H", "2i", 0.1698, 0.1207, 0.6176], ["H", "2i", 0.1523, 0.6625, 0.5106], ["H", "2i", 0.2848, 0.4476, 0.032], ["H", "2i", 0.3193, 0.1675, 0.5015], ["H", "2i", 0.2844, 0.7104, 0.3941], ["H", "2i", 0.3189, 0.8438, 0.7427], ["H", "2i", 0.4551, 0.6609, 0.8166], ["H", "2i", 0.408, 0.3633, -0.0431], ["H", "2i", 0.4561, 0.7716, 0.2469], ["H", "2i", 0.4952, 0.2333, 0.3593], ["C", "2i", -0.0367, 0.4431, 0.8168], ["C", "2i", 0.0245, 0.0422, 0.6209], ["C", "2i", 0.0558, 0.0187, 0.4562], ["C", "2i", 0.0794, 0.9912, 0.2971], ["C", "2i", 0.1527, 0.6807, 0.114], ["C", "2i", 0.1488, 0.5363, 0.6465], ["C", "2i", 0.2471, 0.1159, 0.4454], ["C", "2i", 0.2435, 0.5672, 0.5624], ["C", "2i", 0.2574, 0.4129, 0.7153], ["C", "2i", 0.2677, 0.0908, 0.2883], ["C", "2i", 0.2963, 0.863, 0.8807], ["C", "2i", 0.3513, 0.1537, 0.3632], ["C", "2i", 0.4269, 0.8038, 0.8039], ["C", "2i", 0.4435, 0.6396, 0.3844], ["C", "2i", 0.4495, 0.482, 0.5445], ["C", "2i", 0.4627, 0.3252, 0.6991], ["O", "2i", 0.1028, 0.8102, 0.8906], ["O", "2i", 0.0693, 0.8374, 0.0951], ["O", "2i", 0.1782, 0.3676, 0.7988], ["O", "2i", 0.2692, 0.3618, -0.0086], ["O", "2i", 0.3306, 0.6176, 0.0849], ["O", "2i", 0.3611, 0.1177, 0.2049], ["O", "2i", 0.3907, 0.9623, 0.9268]], "relaxed_in": "r²SCAN+rVV10", "starting_structure": "a measured one from the Crystallography Open Database"}, "values": {"r²SCAN_gap_without_the_coupling_eV": 3.03, "r²SCAN_gap_with_the_coupling_eV": 3.03, "valence_top_at": "zone-boundary point k = (0.5, 0.5, 0.5)", "conduction_bottom_at": "near k = (0.15, 0.04, 0.12)", "valence_spin_splitting_meV": 0, "valence_spin_splitting_coefficient_α_eV_Å": 0, "conduction_spin_splitting_meV": 0, "conduction_spin_splitting_coefficient_α_eV_Å": 0}, "ground_state": {"method": "r²SCAN+rVV10", "program": "dft", "energy_above_hull_meV_per_atom": 185, "magnetic_order": "none"}, "notes_on_the_results": {"notes": ["Without the coupling, neither edge is a threefold level that lies clear of the other bands, so no split-off energy is given.", "The remaining notes are on the crystal's structure and ground state.", "The crystal's relaxation moved far from the starting structure.", "Its volume ends 7% smaller than in the measured structure from which it began."]}, "run_times": {"this_property": ["r²SCAN single point, 2 runs (76 atoms): 12 s (18 k-points) and 28 s (60 k-points) on 16 vCPUs (AMD EPYC).", "r²SCAN single point with band energies, 3 runs (76 atoms, 18 k-points): from 18 s (bands at 15 k-points) to 35 s (bands at 70 k-points) on 16 vCPUs (AMD EPYC), summing to 82 s.", "r²SCAN+SOC single point with band energies (76 atoms, 18 k-points, with a search for the band edges over many further k-points): 33 s on 16 vCPUs (AMD EPYC).", "Together these used 41 vCPU-minutes."]}}